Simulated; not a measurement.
{"formula": "Ti3Fe5As4", "space_group": "Pm", "property": "electric field gradients and quadrupole couplings", "method": {"name": "r²SCAN", "program": "dft", "known_error": "In our tests on 74 crystals, none a known magnet or with a U, 83 quadrupole couplings lay typically 10% from the measured ones, but small ones can be far off, and in four salts with nearly degenerate d orbitals Fe's Mössbauer splittings were mostly 1.6 to 3 times too large."}, "notes": ["The gradients are for atoms at rest. Vzz is the tensor's principal value of largest size. A coupling is the size of eQVzz/h, for the isotope's tabulated quadrupole moment Q (Stone, IAEA, INDC(NDS)-0833, 2021). A site's number counts its element's sites in the structure's order.", "The gradients are those of the magnetic state, whose order, uneven filling of the orbitals or slight distortion can give a site a gradient or an asymmetry that the structure's symmetry forbids. Where it makes a site's atoms differ, the largest is given. An NQR line leaves out the hyperfine field of that order, which would split it.", "The remaining notes are on the crystal's structure and ground state.", "r²SCAN puts the magnetic metals Cr, Fe and Co too low in energy beside many of their compounds, so one that has been made can seem unstable, most of all where that element is among its competing phases.", "In square sheets of Fe in tetrahedra, r²SCAN gives moments that are too large, and often a gap. Real crystals with such sheets are mostly metals, with smaller moments or, as in FeSe and LiFeAs, no magnetic order.", "r²SCAN can give a metal moments that are too large, or that the real one lacks, and can choose the wrong order."], "caution": "Some of these results are doubtful; see the notes after them.", "structure": {"cell": {"a": 6.298, "b": 3.553, "c": 7.536, "beta": 89.87}, "sites": [["Ti", "1a", 0, 0, 0], ["Ti", "1a", 0.4975, 0, 0.1637], ["Ti", "1b", 0.0931, 0.5, 0.6639], ["Fe", "1a", 0.412, 0, 0.7745], ["Fe", "1a", 0.9105, 0, 0.3932], ["Fe", "1b", 0.1722, 0.5, 0.2802], ["Fe", "1b", 0.6167, 0.5, 0.4885], ["Fe", "1b", 0.6738, 0.5, 0.8847], ["As", "1a", 0.3091, 0, 0.4679], ["As", "1a", 0.7943, 0, 0.6972], ["As", "1b", 0.2958, 0.5, 0.9746], ["As", "1b", 0.7963, 0.5, 0.1899]], "relaxed_in": "r²SCAN", "starting_structure": "a guess, made by putting other elements into another crystal's structure, and relaxing or resizing it with learned potentials"}, "values": {"sites": {"Ti1": {"Vzz_1e21_V_per_m2": -1.32, "asymmetry": 0.49, "isotope": "49Ti", "quadrupole_coupling_size_MHz": 7.87, "highest_NQR_line_MHz": 1.64}, "Ti2": {"Vzz_1e21_V_per_m2": -1.2, "asymmetry": 0.3, "isotope": "49Ti", "quadrupole_coupling_size_MHz": 7.18, "highest_NQR_line_MHz": 1.52}, "Ti3": {"Vzz_1e21_V_per_m2": -1.85, "asymmetry": 0.89, "isotope": "49Ti", "quadrupole_coupling_size_MHz": 11.0, "highest_NQR_line_MHz": 2.16}, "Fe1": {"Vzz_1e21_V_per_m2": -2.87, "asymmetry": 0.11}, "Fe2": {"Vzz_1e21_V_per_m2": -1.89, "asymmetry": 0.49}, "Fe3": {"Vzz_1e21_V_per_m2": -2.36, "asymmetry": 0.05}, "Fe4": {"Vzz_1e21_V_per_m2": -2.72, "asymmetry": 0.18}, "Fe5": {"Vzz_1e21_V_per_m2": -2.4, "asymmetry": 0.33}, "As1": {"Vzz_1e21_V_per_m2": 6.36, "asymmetry": 0.91, "Vzz_axis": "towards a neighbouring Fe", "isotope": "75As", "quadrupole_coupling_size_MHz": 47.9, "highest_NQR_line_MHz": 27.1}, "As2": {"Vzz_1e21_V_per_m2": 1.55, "asymmetry": 0.44, "Vzz_axis": "towards a neighbouring Ti", "isotope": "75As", "quadrupole_coupling_size_MHz": 11.7, "highest_NQR_line_MHz": 6.03}, "As3": {"Vzz_1e21_V_per_m2": 4.31, "asymmetry": 0.36, "Vzz_axis": "at 13° to its shortest bond (to Fe)", "isotope": "75As", "quadrupole_coupling_size_MHz": 32.4, "highest_NQR_line_MHz": 16.5}, "As4": {"Vzz_1e21_V_per_m2": 5.16, "asymmetry": 0.29, "Vzz_axis": "towards a neighbouring Fe", "isotope": "75As", "quadrupole_coupling_size_MHz": 38.8, "highest_NQR_line_MHz": 19.7}}}, "ground_state": {"method": "r²SCAN", "program": "dft", "energy_above_hull_meV_per_atom": 58, "magnetic_order": "antiferromagnetic", "kind_of_order_is_decided_in_this_method": false}, "notes_on_the_results": {"notes": ["By Löwdin's projections, As1's p orbital along the axis of Vzz holds 1.33 electrons, and the two across it 1.37 each on average; As3's p orbital along the axis of Vzz holds 1.34 electrons, and the two across it 1.35 each on average; As4's p orbital along the axis of Vzz holds 1.34 electrons, and the two across it 1.36 each on average. These counts move charge from anions to cations, so they compare only between sites with like neighbours, and to about 0.03 electron. In our tests an imbalance of under 0.2 electron followed the gradient poorly.", "At Ti1, Ti2, Ti3, Fe1, Fe2, Fe3, Fe4 and Fe5, a coarser mesh of k-points may change the gradient by up to a quarter, or by 0.04 × 10²¹ V/m² where it is small.", "Where the asymmetry is near 1, Vzz's sign and axis say little.", "The remaining notes are on the crystal's structure and ground state.", "The magnetic order is undecided, since the lowest states are too close to rank with confidence.", "Against the structure on which the magnetic orders were first compared, the lowest one's relaxation shifts atoms by up to 0.10 Å."]}, "run_times": {"this_property": ["r²SCAN single point with electric field gradients, 2 runs (24 atoms, spin-polarised): 1.9 min (256 k-points) and 7.1 min (546 k-points) on 16 vCPUs (AMD EPYC).", "r²SCAN single point (24 atoms, 256 k-points, spin-polarised): 3.1 min on 16 vCPUs (AMD EPYC).", "Together these used 3.2 vCPU-hours."]}}